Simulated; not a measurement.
{"formula": "BiSb3O9", "space_group": "P2_1/m", "property": "point defect", "of": {"defect": "Pb on Bi's site"}, "method": {"name": "DD-RSH-CAM supercell at one k-point, with the atoms held where r²SCAN left them after a search in PBEsol, and corrected for its size", "program": "VASP 6.6.1, with our DFT code for the band gap and the permittivities, and pydefect 0.10.1 for the correction", "known_error": "Four deep acceptors' levels were 0.4 to 1.2 eV deeper than measured."}, "notes": ["Charges from +1 to −1 were calculated, in a supercell of 104 atoms whose images lie 11.0 Å apart. There, at one mean-value k-point, away from Γ, VASP relaxed nine defect structures with PBEsol, and then, with r²SCAN, the best at each charge that the defect held. A relaxation stops, often at its first step in the second functional, once it is predicted to gain under 4 meV more in the first or 8 meV in the second, and that gain is counted. One that runs out of steps may have up to 50 meV left. The size correction (after Kumagai and Oba) uses a static permittivity of 15 to 25 by axis.", "VASP then ran DD-RSH-CAM on four of the defect's structures and on the perfect cell, with the atoms held. Those are the states that were stable in r²SCAN or might become so, and the hybrid hasn't tested any other charge. The valence-band top is the perfect cell's highest level, moved by r²SCAN's step from its k-point to the true top, and the gap of 4.8 eV is DD-RSH-CAM's by our DFT code. These values leave out spin–orbit coupling, which narrows the ground state's gap by 0.05 eV. DD-RSH-CAM's share of exact exchange falls from 100% at short range to 22% at long range, which is the inverse of the crystal's electronic permittivity, and is half way between at 0.3 Å.", "Spin–orbit coupling is left out, and could move a level in the 6p shell of Pb by half an eV or more, though hardly one in its 6s shell.", "Only the nearest neighbours are listed, so longer bonds may be left out.", "In our tests on nine oxides of Zn, Cd or main-group metals, DD-RSH-CAM's gap was always wider than the measured one, by 0.7 eV on average. So this gap may be too wide, and levels may lie nearer one edge or both than is given."], "values": {"host_band_gap_eV": 4.76, "stable_charges": [1, 0, -1], "transition_levels": [{"charges": "+1/0", "above_valence_band_eV": 1.25, "below_conduction_band_eV": 3.51}, {"charges": "0/-1", "above_valence_band_eV": 1.49, "below_conduction_band_eV": 3.26}]}, "structure": {"cell": {"a": 5.456, "b": 7.516, "c": 8.077, "beta": 93.85}, "sites": [["Bi", "2e", 0.0461, 0.25, 0.4316], ["Sb", "2a", 0, 0, 0], ["Sb", "4f", 0.4704, 0.0052, 0.6993], ["O", "2e", 0.1052, 0.25, 0.9909], ["O", "2e", 0.3519, 0.25, 0.6628], ["O", "2e", 0.4204, 0.25, 0.3072], ["O", "4f", 0.1514, 0.5555, 0.7826], ["O", "4f", 0.272, 0.5352, 0.4717], ["O", "4f", 0.3161, 0.5615, 0.1155]], "relaxed_in": "r²SCAN", "starting_structure": "a calculated one from the Alexandria database"}, "ground_state": {"method": "r²SCAN", "program": "our DFT code", "energy_above_hull_meV_per_atom": 2, "magnetic_order": "none"}, "notes_on_the_results": {"notes": ["As the Fermi level rises through the gap, the defect's charge goes from +1 to 0, then −1. (+1/0) lies 1.25 eV above the valence-band top and 3.51 eV below the conduction-band bottom. (0/−1) lies 1.49 eV above the valence-band top and 3.26 eV below the conduction-band bottom.", "Counting from the valence-band top, the study from r²SCAN's energies, in HSE06's gap of 3.7 eV, has (+1/0) at 1.05 eV; (0/−1) at 1.23 eV. That puts (+1/0) 2.63 eV and (0/−1) 2.45 eV below HSE06's conduction-band bottom.", "At a charge of −1, it has 8 O at 2.50 to 2.61 Å, where Bi had 8 O at 2.34 to 2.53 Å. At a charge of 0, with one unpaired electron and 33% of the atoms' spin on one Pb, it has 8 O at 2.38 to 2.53 Å, where Bi had 8 O at 2.34 to 2.53 Å. At a charge of +1, it has 8 O at 2.28 to 2.44 Å, where Bi had 8 O at 2.34 to 2.53 Å.", "The remaining notes are on the crystal's structure and ground state.", "Without spin–orbit coupling, a wide gap in r²SCAN of an oxide of Bi is typically within about 10% of the measured edge of absorption."]}, "run_times": {"this_property": ["Our DFT code, r²SCAN DFPT permittivity and Born charges with their ground state (26 atoms, 48 k-points, further k-points of its own for the field's response): 24 s on 16 vCPUs (AMD EPYC).", "Our DFT code, RPA@r²SCAN dielectric matrix at one q-point with its ground state (26 atoms, 2 k-points, 1,379 empty bands, 150 eV screening cutoff): 48 s on 16 vCPUs (AMD EPYC).", "Our DFT code, DD-RSH-CAM single point (26 atoms, 36 k-points): 2.5 min on 16 vCPUs (AMD EPYC).", "Our DFT code, DD-RSH-CAM's screened stand-in single point with band energies (26 atoms, 36 k-points, bands at 3 k-points): 3.6 min on 16 vCPUs (AMD EPYC).", "Our DFT code, HSE06 single point with band energies (26 atoms, 36 k-points, bands at 3 k-points): 3.5 min on 16 vCPUs (AMD EPYC).", "Our DFT code, r²SCAN single point with band energies (26 atoms, 72 k-points, bands at 4 k-points): 11 s on 16 vCPUs (AMD EPYC).", "Our DFT code, r²SCAN DFPT Γ-point phonons, permittivity and Born charges with their ground state (26 atoms, 48 k-points, further k-points of its own for the field's response): 89 s on 16 vCPUs (AMD EPYC).", "pydefect, finite-size charge corrections, 17 runs: 2 to 3 s each on 4 vCPUs, summing to 47 s.", "Its runs, timed or not, include those on the perfect crystal, and the semilocal search for the defect's structures."]}}